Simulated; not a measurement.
{"formula": "Cu2ZnGeSe4", "space_group": "I-42m", "property": "point defect", "of": {"defect": "Ge on Zn's site"}, "method": {"name": "r²SCAN supercell at one k-point, searched from several starting structures in PBEsol, corrected for its size, and set against HSE06's band edges, with the energies of the states that are stable or nearly so from a larger supercell of 128 atoms", "program": "VASP 6.6.1, with our DFT code for the band edges and the permittivity, and pydefect 0.10.1 for the correction", "known_error": "This sort of defect wasn't checked systematically, but donors' levels deeper than 0.1 eV were 0.4 eV from measured ones on average, and anion vacancies' 0.6 eV; formation energies were 0.5 eV off for Schottky and Frenkel pairs, nearly all in halides, and a like calculation of neutral oxygen vacancies was 0.8 eV off; those tests had no larger supercell and no host whose gap r²SCAN closes."}, "notes": ["Charges from +2 to 0 were calculated, in a supercell of 48 atoms whose images lie 10.4 Å apart. There, at one mean-value k-point, away from Γ, VASP relaxed eight defect structures with PBEsol, and then, with r²SCAN, the best at each charge that the defect held. A relaxation stops, often at its first step in the second functional, once it is predicted to gain under 4 meV more in the first or 8 meV in the second, and that gain is counted. One that runs out of steps may have up to 50 meV left. The size correction (after Kumagai and Oba) uses a static permittivity of 12.8 to 13.3 by axis, from our DFT code's perturbation theory with r²SCAN. That functional gives this crystal a direct gap of only 0.09 eV, so the permittivity is a rough one, from a coarse k-mesh that avoids the points of high symmetry.", "The remaining notes are on the crystal's structure and ground state.", "Another structure of this formula, one from our own calculations in space group I-4, lies 5 meV per atom below the crystal.", "r²SCAN puts Cu's and Ag's filled d levels too high, so such a compound's gap is typically 0.6 to 1.1 eV too narrow, and can close."], "caution": "Some of these results are doubtful; see the notes after them.", "values": {"host_band_gap_eV": 0.8, "stable_charges": [2, 1, 0], "further_charges_may_be_stable": true, "transition_levels": [{"charges": "+2/+1", "above_valence_band_eV": 0.2, "below_conduction_band_eV": 0.6}, {"charges": "+1/0", "above_valence_band_eV": 0.43, "below_conduction_band_eV": 0.37}], "formation_energy_with_fermi_level_at_valence_band_top_eV": {"+2": 0.26, "+1": 0.46, "0": 0.89}, "formation_energy_with_fermi_level_in_mid_gap_eV": 0.86, "growth_for_these_energies": {"favours_the_defect": "most", "chemical_potentials_from_elements_at_0_K_eV": {"Ge": 0.0, "Zn": -1.23}, "in_equilibrium_with": ["the phases into which the crystal would decompose, in its place", "elemental Ge", "solid GeSe₂ from the Materials Project", "solid Cu₅Ge₂Se₇ (structure by analogy)"]}, "unpaired_electrons": {"+2": 0, "+1": 1, "0": 0}, "capture_of_a_carrier": {"charge_before": 0, "captures": "hole", "zero_phonon_line_eV": 0.43, "relaxation_energy_eV": 0.19, "mean_phonon_energy_meV": 20, "huang_rhys_factor": 9.4, "classical_barrier_to_nonradiative_capture_eV": 0.08, "emission_peak_if_radiative_eV": 0.24, "emission_width_at_300_K_eV": 0.24}}, "structure": {"cell": {"a": 5.58, "c": 11.187}, "sites": [["Cu", "4d", 0, 0.5, 0.25], ["Zn", "2a", 0, 0, 0], ["Ge", "2b", 0, 0, 0.5], ["Se", "8i", 0.2451, 0.2451, 0.3709]], "relaxed_in": "r²SCAN", "starting_structure": "a calculated one from the Materials Project"}, "ground_state": {"method": "r²SCAN", "program": "our DFT code", "energy_above_hull_meV_per_atom": 8, "magnetic_order": "none"}, "notes_on_the_results": {"notes": ["Aligned by the mean electrostatic potential, HSE06's valence-band top lies 0.54 eV below r²SCAN's, and its conduction-band bottom 0.16 eV above r²SCAN's, whose gap is 0.10 eV with the supercell's settings. Unless it is said below, a deep level stays put while those edges move, so its depth changes by that edge's shift.", "With r²SCAN, VASP also relaxed the states that are stable or nearly so in a larger supercell, of 128 atoms whose images lie 15.8 Å apart, and corrected them likewise. That changed their energies by +0.01 eV at +2, 0.00 eV at +1 and −0.03 eV at 0. The results include those changes, while the structures, the relaxation that follows a capture and any other state's energy are the first cell's. Counting from the valence-band top, the first cell alone gave (+2/+1) at 0.21 eV; (+1/0) at 0.46 eV.", "At a charge of +2, it has 4 Se at 2.48 Å, where Zn had 4 Se at 2.48 Å. At a charge of +1, with one unpaired electron and 60% of the atoms' spin on one Ge and four Se, it has 4 Se at 2.59 Å, where Zn had 4 Se at 2.48 Å. At a charge of 0, it has 4 Se at 2.68 Å, where Zn had 4 Se at 2.48 Å.", "These energies put the crystal 8 meV per atom above its competing phases of other formulas, which is within the functional's error, so it is taken as level with them, which narrows the chemical potentials' range or fixes them.", "At a charge of 0 the defect can capture a hole from the valence-band top, which frees 0.43 eV. The atoms then move, by 3.0 amu^½ Å in mass-weighted distance, and give 0.19 eV to phonons, so the emission peaks at 0.24 eV. Of that relaxation, 0.03 eV is the correction for the cell's size, mostly for the ions' polarisation beyond it. The motion and its forces are only those within the cell. By the forces that set off that motion, the phonons' mean energy is 20 meV, and so the Huang–Rhys factor is 9.4. That makes the band 0.15 eV wide at half its height in the cold, and 0.24 eV at 300 K. The two states' parabolas cross 0.08 eV up, which is the classical barrier to capture without light. Any error in HSE06's gap passes into these energies. Stiff modes rule the phonons' mean energy, so the Huang–Rhys factor is a lower bound. In our tests in GaN, this method's emission peaks were 0.15 to 0.9 eV too low.", "No run was made at a negative charge, since the search stops where PBEsol shows no level of the defect's own for more electrons, so such a state isn't ruled out. That near the valence-band top, and at so high a charge, (+2/+1) may not lie in the gap at all, given the error of the correction for the cell's size. Not every starting structure settled in the search for a distortion that traps an electron at a charge of +2, so a lower state at a charge of +1 may have been missed.", "The level (+2/+1) lies inside r²SCAN's own valence band, and would leave the gap if it moved with that edge to HSE06's. The level (+1/0) lies inside r²SCAN's own valence band, and would leave the gap if it moved with that edge to HSE06's. The charge +1 is stable by only 0.11 eV, which is within this method's error, so it may not be stable at all. Only the nearest neighbours are listed, so longer bonds may be left out."]}, "run_times": {"this_property": ["Our DFT code, r²SCAN single point (8 atoms, 75 k-points): 7 s on 4 vCPUs (AMD EPYC).", "Our DFT code, HSE06 single point with band energies, 2 runs (8 atoms, 5×5×5 k-mesh): 74 s (bands at 2 k-points) and 80 s (bands at 3 k-points) on 16 vCPUs (AMD EPYC).", "Our DFT code, HSE06 single point (8 atoms, 5×5×5 k-mesh): 39 s on 16 vCPUs (AMD EPYC).", "Our DFT code, r²SCAN single point with band energies (8 atoms, 147 k-points, bands at 4 k-points): 9 s on 4 vCPUs (AMD EPYC).", "Our DFT code, r²SCAN DFPT permittivity and Born charges with their ground state (8 atoms, 75 k-points): 11 min on 4 vCPUs (AMD EPYC).", "Our DFT code, r²SCAN DFPT Γ-point phonons with their ground state (8 atoms, 75 k-points): 12 min on 16 vCPUs (AMD EPYC).", "pydefect, finite-size charge corrections, 10 runs: 2 to 3 s each on 4 vCPUs (AMD EPYC), summing to 25 s.", "Its runs, timed or not, include those on the perfect crystal, and any on an element, but not those behind its hull of competing phases."]}}